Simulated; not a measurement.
{"formula": "Bi5Fe2O12", "space_group": "C2/m", "property": "magnetic ground state among collinear orders", "method": {"name": "r²SCAN+U (U = 2.5 eV on Fe)", "program": "dft", "known_error": "On oxides and halides with a U in our tests, it told rightly whether a magnet has a net moment or is an antiferromagnet in 158 of 184, missed measured ordered moments by 0.3 μB on average, and gave an order to 10 of 11 that really have none."}, "notes": ["The moments are spins alone, and a site's is that within a sphere whose radius is about 0.4 of its atom's shortest bond.", "A label such as Bi2 counts that element's sites, in the structure's order.", "The values with spin–orbit coupling rest on a further run, with no atom moved and the spins started along c. All the others leave it out.", "The ground state's band edges weren't searched for again with spin–orbit coupling, so its gap with that may be too wide. The ground state's two gaps alone don't show whether spin–orbit coupling has inverted the bands.", "In our tests on oxides, the gap in r²SCAN with a U missed measured ones by 0.5 eV on average, and was about as often too wide as too narrow."], "caution": "Some of these results are doubtful; see the notes after them.", "values": {"magnetic_order": "antiferromagnetic", "kind_of_order_is_decided_in_this_method": true, "net_moment_μB_per_formula_unit": 0.0, "site_moments_μB": {"Bi2": [0.08, -0.08, 0.0], "Fe": [3.95, -3.95, 3.92, -3.92], "O1": [0.2, -0.2, 0.0], "O2": [0.12, -0.12, 0.0], "O3": [0.1, -0.1, 0.02, -0.02], "O4": [0.03, -0.03]}, "with_spin_orbit": {"sizes_of_spin_moments_μB": {"Fe": 3.93, "O": {"from": 0.0, "to": 0.2}}}, "without_it_on_the_same_k_points": {"sizes_of_spin_moments_μB": {"Fe": 3.93, "O": {"from": 0.0, "to": 0.2}}}, "list_of_orders": [{"order": "parallel spins", "energy_meV_per_magnetic_atom": 0}, {"order": "spins opposed in none of the Fe–Fe pairs at 2.86 Å, none at 3.22 Å and all at 7.13 Å", "energy_meV_per_magnetic_atom": 0.7}, {"order": "spins opposed in none of the Fe–Fe pairs at 2.86 Å, all at 3.22 Å and none at 7.13 Å", "energy_meV_per_magnetic_atom": 8.8}, {"order": "spins opposed in none of the Fe–Fe pairs at 2.86 Å, all at 3.22 Å and all at 7.13 Å", "energy_meV_per_magnetic_atom": 11.6}, {"order": "the ground state's order (spins opposed in half of the Fe–Fe pairs at 2.86 Å, half at 3.22 Å and none at 7.13 Å)", "energy_meV_per_magnetic_atom": 11.7}, {"order": "spins opposed in all of the Fe–Fe pairs at 2.86 Å, all at 3.22 Å and all at 7.13 Å", "energy_meV_per_magnetic_atom": 16.3}]}, "structure": {"cell": {"a": 12.532, "b": 6.088, "c": 7.127, "beta": 107.95}, "sites": [["Bi", "2a", 0, 0, 0], ["Bi", "4i", 0.3166, 0, 0.6623], ["Bi", "4i", 0.3124, 0, 0.1508], ["Fe", "4h", 0, 0.2348, 0.5], ["O", "4i", -0.0008, 0, 0.3053], ["O", "4i", 0.5007, 0, 0.6867], ["O", "8j", 0.1325, 0.235, 0.0721], ["O", "8j", 0.1665, 0.2698, 0.5896]], "relaxed_in": "r²SCAN+U (U = 2.5 eV on Fe)", "starting_structure": "a calculated one from the Alexandria database"}, "ground_state": {"method": "r²SCAN+U", "program": "dft", "energy_above_hull_meV_per_atom": 55}, "notes_on_the_results": {"notes": ["By their coarse meshes of k-points, the list's energies can be several meV off.", "Spins are opposed in half of the Fe–Fe pairs at 2.86 Å and in half at 3.23 Å. The spins form (010) layers 3.0 Å apart, two up and two down.", "This is the lowest state found from 14 collinear starts. The list's distances and energies, per Fe, are from rougher runs with fewer k-points, on the structure relaxed from parallel spins. With the two compared states relaxed and with the full k-points, this state lies 16.1 meV per Fe below parallel spins. The list leaves out further states, from +17.4 up.", "In its magnetic order, a distortion shifts atoms by up to 0.06 Å, which is averaged out in the structure that is given.", "The electrons with a U may settle in several states, and this is the lowest that a search found in this cell."]}}